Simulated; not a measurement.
{"formula": "Rb3Pr2NdO6", "space_group": "C2/m", "property": "electric field gradients and quadrupole couplings", "method": {"name": "r²SCAN", "program": "our DFT code", "known_error": "In our tests on 74 crystals, 83 quadrupole couplings of various elements lay typically 10% from the measured ones, and within 25% four times in five, though small ones can be far off."}, "notes": ["The gradients are for atoms at rest. Vzz is the tensor's principal value of largest size. A coupling is the size of eQVzz/h, for the isotope's tabulated quadrupole moment Q (Stone, IAEA, INDC(NDS)-0833, 2021). A site's number counts its element's sites in the structure's order.", "Any hyperfine field from the 4f moments of Pr and Nd is left out.", "The remaining notes are on the crystal's structure and ground state.", "Pr and Nd are calculated as trivalent, with their 4f electrons held in the core, so those moments and levels are left out. Their PAW files are pslibrary's, regenerated with an added f projector that was set by agreement with VASP.", "Pr's filled 4f level can really lie above the anions' bands, and narrow the gap greatly.", "The gap in r²SCAN is usually too narrow, unless a real 4f level lies inside it."], "structure": {"cell": {"a": 6.36, "b": 11.016, "c": 6.902, "beta": 107.89}, "sites": [["Rb", "2a", 0, 0, 0], ["Rb", "4g", 0, 0.3336, 0], ["Pr", "4h", 0, 0.1667, 0.5], ["Nd", "2d", 0, 0.5, 0.5], ["O", "4i", 0.2303, 0, 0.6835], ["O", "8j", 0.2266, 0.3346, 0.6835]], "relaxed_in": "r²SCAN", "starting_structure": "a calculated one from the Alexandria database"}, "values": {"sites": {"Rb1": {"Vzz_1e21_V_per_m2": -9.18, "asymmetry": 0.01, "Vzz_axis": "at 44° to its shortest bond (to O)", "isotope": "87Rb", "quadrupole_coupling_size_MHz": 29.6, "highest_NQR_line_MHz": 14.8}, "Rb2": {"Vzz_1e21_V_per_m2": -9.17, "asymmetry": 0.0, "Vzz_axis": "at 44° to its shortest bond (to O)", "isotope": "87Rb", "quadrupole_coupling_size_MHz": 29.6, "highest_NQR_line_MHz": 14.8}, "Pr": {"Vzz_1e21_V_per_m2": null}, "Nd": {"Vzz_1e21_V_per_m2": null}, "O1": {"Vzz_1e21_V_per_m2": 0.58, "asymmetry": 0.07, "isotope": "17O", "quadrupole_coupling_size_MHz": 0.359, "highest_NQR_line_MHz": 0.108}, "O2": {"Vzz_1e21_V_per_m2": 0.59, "asymmetry": 0.07, "isotope": "17O", "quadrupole_coupling_size_MHz": 0.364, "highest_NQR_line_MHz": 0.109}}}, "ground_state": {"method": "r²SCAN", "program": "our DFT code", "energy_above_hull_meV_per_atom": 0, "magnetic_order_without_4f_moments": "none"}, "notes_on_the_results": {"notes": ["In 10²¹ V/m², Vzz comes out as +16.5 (asymmetry 0.00) at Pr and +15.9 (asymmetry 0.00) at Nd. That isn't given as a value, since the 4f electrons are frozen as a round shell, which leaves out their own gradient."]}, "run_times": {"this_property": ["Our DFT code, r²SCAN single point with electric field gradients (12 atoms, 180 k-points): 29 s on 4 vCPUs (Intel Xeon)."]}}